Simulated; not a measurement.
{"formula": "Rb2Mn3S4", "space_group": "Ibam", "property": "electric field gradients and quadrupole couplings", "method": {"name": "r²SCAN+rVV10", "program": "dft", "known_error": "In our tests on 74 crystals, none a known magnet or with a U, 83 quadrupole couplings lay typically 10% from the measured ones, but small ones can be far off, and in four salts with nearly degenerate d orbitals Fe's Mössbauer splittings were mostly 1.6 to 3 times too large."}, "notes": ["The gradients are for atoms at rest. Vzz is the tensor's principal value of largest size. A coupling is the size of eQVzz/h, for the isotope's tabulated quadrupole moment Q (Stone, IAEA, INDC(NDS)-0833, 2021). A site's number counts its element's sites in the structure's order.", "The gradients are those of the magnetic state, whose order, uneven filling of the orbitals or slight distortion can give a site a gradient or an asymmetry that the structure's symmetry forbids. Where it makes a site's atoms differ, the largest is given. An NQR line leaves out the hyperfine field of that order, which would split it.", "The remaining notes are on the crystal's structure and ground state.", "Without a U, the gap in r²SCAN+rVV10 of a compound with moments on an open d shell can be several times too narrow.", "r²SCAN+rVV10 can choose the wrong magnetic order, or give one to a crystal that really has none."], "caution": "The crystal's structure or ground state is in some doubt; see the notes after the results.", "structure": {"cell": {"a": 5.724, "b": 11.17, "c": 13.526}, "sites": [["Rb", "8j", 0.2331, 0.3797, 0], ["Mn", "4a", 0, 0, 0.25], ["Mn", "8g", 0, 0.2626, 0.25], ["S", "16k", 0.2268, 0.1325, 0.1485]], "relaxed_in": "r²SCAN+rVV10", "starting_structure": "a calculated one from the Materials Project"}, "values": {"sites": {"Rb": {"Vzz_1e21_V_per_m2": 1.66, "asymmetry": 0.73, "isotope": "87Rb", "quadrupole_coupling_size_MHz": 5.36, "highest_NQR_line_MHz": 2.91}, "Mn1": {"Vzz_1e21_V_per_m2": -2.1, "asymmetry": 0.03, "Vzz_axis": "along b", "isotope": "55Mn", "quadrupole_coupling_size_MHz": 16.8, "highest_NQR_line_MHz": 5.04}, "Mn2": {"Vzz_1e21_V_per_m2": -1.79, "asymmetry": 0.02, "Vzz_axis": "at 35° to its shortest bond (to S)", "isotope": "55Mn", "quadrupole_coupling_size_MHz": 14.3, "highest_NQR_line_MHz": 4.29}, "S": {"Vzz_1e21_V_per_m2": -2.59, "asymmetry": 0.28, "isotope": "33S", "quadrupole_coupling_size_MHz": 4.35, "highest_NQR_line_MHz": 2.2}}}, "ground_state": {"method": "r²SCAN+rVV10", "program": "dft", "energy_above_hull_meV_per_atom": 0, "magnetic_order": "antiferromagnetic"}, "notes_on_the_results": {"notes": ["By Löwdin's projections, Mn1's d orbitals hold 5.42 electrons, and dxy + dx²−y² − (dxz + dyz)/2 − dz² is −0.04, with z along the axis of Vzz; Mn2's d orbitals hold 5.49 electrons, and dxy + dx²−y² − (dxz + dyz)/2 − dz² is −0.01, with z along the axis of Vzz. These counts move charge from anions to cations, so they compare only between sites with like neighbours, and to about 0.03 electron. A positive imbalance makes Vzz more positive, but uneven p orbitals, which aren't counted, often outweigh it.", "The remaining notes are on the crystal's structure and ground state.", "Only estimates put some other structures of this formula higher, so one may still be lower. They rest partly on a stored DFT result in the DFT code's r²SCAN, shifted by a fit to the scale of the DFT code's r²SCAN+rVV10, and partly on a structure that a learned potential relaxed, and DFT didn't."]}, "run_times": {"this_property": ["r²SCAN+rVV10 single point with electric field gradients (18 atoms, 135 k-points, spin-polarised): 51 s on 16 vCPUs (AMD EPYC).", "r²SCAN+rVV10 single point (18 atoms, 135 k-points, spin-polarised): 59 s on 16 vCPUs (AMD EPYC).", "Together these used 29 vCPU-minutes."]}}